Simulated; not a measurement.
{"formula": "Ba4Cu3Ga", "space_group": "Pmm2", "property": "Bader charges", "method": {"name": "r²SCAN, with Bader's analysis of the density", "program": "our DFT code", "known_error": "In our tests on over 100 crystals, our DFT code's and VASP's mean charges of an element differed by 0.01 e in the median, and by about 0.3 e at most, in perchlorates, where our DFT code's match a calculation with all the electrons."}, "notes": ["Sites are numbered by element in the order of the structure's list, and are given only where an element's atoms differ by 0.05 e or more.", "A Bader charge is not an oxidation state: in a salt it's usually smaller, and in an alloy it also counts how the atoms share the space.", "Our own script averages the atoms' charges, and gives any maximum of the density on a bond between two like atoms of a non-metal or metalloid to those atoms.", "Electrons between the atoms, as in an electride, count as an atom's unless the density has a maximum there."], "structure": {"cell": {"a": 4.598, "b": 5.006, "c": 11.285}, "sites": [["Ba", "1a", 0, 0, 0], ["Ba", "1b", 0, 0.5, 0.508], ["Ba", "1c", 0.5, 0, 0.7068], ["Ba", "1d", 0.5, 0.5, 0.216], ["Cu", "1a", 0, 0, 0.3203], ["Cu", "1b", 0, 0.5, 0.8145], ["Cu", "1c", 0.5, 0, 0.4023], ["Ga", "1d", 0.5, 0.5, 0.8989]], "relaxed_in": "r²SCAN", "starting_structure": "a calculated one from the Alexandria database"}, "values": {"mean_charges_e": {"Ba": 1.01, "Cu": -0.97, "Ga": -1.1}, "charges_of_unlike_sites_e": {"Ba1": 1.05, "Ba2": 0.99, "Ba3": 0.98, "Ba4": 1.01}, "mean_basin_volumes_Å3": {"Ba": 33.8, "Cu": 30.0, "Ga": 34.4}}, "ground_state": {"method": "r²SCAN", "program": "our DFT code", "energy_above_hull_meV_per_atom": 66, "magnetic_order": "none", "kind_of_order_is_decided_in_this_method": false}, "run_times": {"this_property": ["Our DFT code, r²SCAN single point with Bader charges (8 atoms, 336 k-points): 75 s on 4 vCPUs (AMD EPYC)."]}}